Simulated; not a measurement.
{"formula": "NaAl11O17", "space_group": "P6_3/mmc", "property": "the elastic constants, and the bulk, shear and Young's moduli", "method": {"name": "small strains, starting from the crystal as relaxed in vdW-DF3-opt2", "program": "VASP 6.6.1", "run_in": "vdW-DF3-opt2", "as_run": ["VASP strained the relaxed crystal, in vdW-DF3-opt2."], "in_general": "The cell is strained slightly along each independent direction, its atoms are relaxed, and the elastic constants are read from the stresses, in the ground state's own method and magnetic order. The moduli are Hill's means for a dense polycrystal at 0 K. They say how a perfect crystal gives at first, and nothing of when it yields or breaks. Our DFT code, VASP or ABINIT gives the forces and stresses, and our own scripts fit the constants to them. Outside our DFT code they also relax the atoms, and they correct VASP's stress for its cutoff.", "caveats": ["Real β-alumina has extra Na and O, disordered in its conducting planes. This is the ideal NaAl₁₁O₁₇."]}, "notes": ["VASP strained the relaxed crystal, in vdW-DF3-opt2."], "values": {"bulk_modulus_in_GPa": 156, "shear_modulus_in_GPa": 69, "Young's_modulus_in_GPa": 181}, "structure": {"cell": {"a": 5.625, "c": 22.68}, "sites": [["Na", "2c", "1/3", "2/3", 0.25], ["Al", "2a", 0, 0, 0], ["Al", "4f", "1/3", "2/3", 0.5248], ["Al", "4f", "1/3", "2/3", 0.6754], ["Al", "12k", 0.1674, 0.3348, 0.1068], ["O", "2d", "1/3", "2/3", 0.75], ["O", "4e", 0, 0, 0.1417], ["O", "4f", "1/3", "2/3", 0.0554], ["O", "12k", 0.157, 0.314, 0.5499], ["O", "12k", 0.4966, 0.9932, 0.146]], "relaxed_in": "vdW-DF3-opt2", "starting_structure": "a calculated one from the Materials Project"}, "notes_on_the_results": {"notes": ["Elastic constants in GPa (atoms relaxed under strains of about 1%, x along a and y in the plane of a and b): C₁₁ = 325, C₁₂ = 126, C₁₃ = 66.2, C₃₃ = 257, C₄₄ = 37.4.", "A polycrystal, by Hill's mean: bulk modulus 156 GPa, shear modulus 69.3 GPa, Young's modulus 181 GPa, Poisson's ratio 0.31."]}, "run_times": {"this_calculation": ["The learned potential PET-OMat, finite-difference Hessian to precondition DFT's relaxation, 5 runs (58 atoms): 10 to 36 s each on 4 vCPUs (AMD EPYC), summing to 1.9 min.", "VASP, vdW-DF3-opt2 relaxation in a fixed cell for the elastic constants, 5 runs (58 atoms, 50 k-points): from 5.7 min (1 step) to 42 min (9 steps) on 32 vCPUs, summing to 99 min.", "Together these used 53 vCPU-hours."]}}